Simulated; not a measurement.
{"formula": "ScVO4", "space_group": "Cmcm", "property": "point defect", "of": {"defect": "V on Sc's site"}, "method": {"name": "HSE06 supercell at one k-point, with the atoms held where r²SCAN left them after a search in PBEsol, and corrected for its size", "program": "VASP 6.6.1, with our DFT code for the band gap and the permittivities, and pydefect 0.10.1 for the correction"}, "notes": ["Charges from +2 to −4 were calculated, in a supercell of 72 atoms whose images lie 9.5 Å apart. There, at one mean-value k-point, away from Γ, VASP relaxed 36 defect structures with PBEsol, and then, with r²SCAN, the best at each charge that the defect held. A relaxation stops, often at its first step in the second functional, once it is predicted to gain under 4 meV more in the first or 8 meV in the second, and that gain is counted. One that runs out of steps may have up to 50 meV left. The size correction (after Kumagai and Oba) uses a static permittivity of 12.6 to 14.8 by axis.", "Where V has a partly filled d or f shell, its levels are less sure, since its structures and spins come from semilocal functionals, and a hybrid too can misplace such a shell.", "Only the nearest neighbours are listed, so longer bonds may be left out.", "In such a compound of V, HSE06's gap may be too wide as well as too narrow, and the levels' depths err with it.", "The remaining notes are on the crystal's structure and ground state.", "In our tests on thirteen oxides of pentavalent V, the gap in r²SCAN was from 13% narrower than the measured one to 30% wider, and more often wider."], "caution": "Some of these results are doubtful; see the notes after them.", "values": {"host_band_gap_eV": 4.63, "stable_charges": [2, 1, 0, -1], "further_charges_may_be_stable": true, "transition_levels": [{"charges": "+2/+1", "above_valence_band_eV": 1.1, "below_conduction_band_eV": 3.53}, {"charges": "+1/0", "above_valence_band_eV": 2.37, "below_conduction_band_eV": 2.25}, {"charges": "0/-1", "above_valence_band_eV": 4.08, "below_conduction_band_eV": 0.55}]}, "structure": {"cell": {"a": 5.682, "b": 8.43, "c": 6.518}, "sites": [["Sc", "4a", 0, 0, 0], ["V", "4c", 0, 0.3599, 0.25], ["O", "8f", 0, 0.2449, 0.0433], ["O", "8g", 0.24, 0.9752, 0.25]], "relaxed_in": "r²SCAN", "starting_structure": "a calculated one from the Open Quantum Materials Database"}, "ground_state": {"method": "r²SCAN", "program": "our DFT code", "energy_above_hull_meV_per_atom": 13, "magnetic_order": "none"}, "notes_on_the_results": {"notes": ["VASP then ran HSE06 on six of the defect's structures and on the perfect cell, with the atoms held. Those are the states that were stable in r²SCAN or might become so, with any other spin that lay lowest in PBEsol but that neither of the two could hold, and the hybrid hasn't tested any other charge. The valence-band top is the perfect cell's highest level, moved by r²SCAN's step from its k-point to the true top, and the gap of 4.6 eV is HSE06's by our DFT code.", "As the Fermi level rises through the gap, the defect's charge goes from +2 to +1, then 0, then −1. (+2/+1) lies 1.10 eV above the valence-band top and 3.53 eV below the conduction-band bottom. (+1/0) lies 2.37 eV above the valence-band top and 2.25 eV below the conduction-band bottom. (0/−1) lies 4.08 eV above the valence-band top and 0.55 eV below the conduction-band bottom.", "Counting from the valence-band top, the study from r²SCAN's energies, in the same gap, has (+2/+1) at 1.66 eV; (+1/0) at 2.66 eV; (0/−1) at 3.69 eV.", "At a charge of +2, it has 6 O at 1.85 to 1.95 Å, where Sc had 6 O at 2.08 to 2.14 Å. At a charge of +1, with one unpaired electron and 88% of the atoms' spin on one V, it has 6 O at 1.87 to 2.01 Å, where Sc had 6 O at 2.08 to 2.14 Å. At a charge of 0, with two unpaired electrons and 86% of the atoms' spin on one V, it has 6 O at 1.95 to 2.05 Å, where Sc had 6 O at 2.08 to 2.14 Å. At a charge of −1, with three unpaired electrons and 68% of the atoms' spin on one V, it has 6 O at 1.97 to 2.09 Å, where Sc had 6 O at 2.08 to 2.14 Å.", "In HSE06 some of the charge is in a band at a charge of −2, so that state is left out.", "At a charge of −4 the run of a structure that isn't among the stable ones in r²SCAN didn't finish soundly, and is left out.", "At a charge of +2, HSE06 leaves a force of 1.0 eV/Å, net of any in the perfect cell, on an atom, so that state might gain up to some tenths of an eV by relaxing.", "The remaining notes are on the crystal's structure and ground state.", "The crystal lies 13 meV per atom above another structure of this formula, a measured one (COD 4501809) in space group I4_1/amd."], "on_the_method": {"known_error": "This sort of defect wasn't checked systematically, but donors' levels deeper than 0.1 eV were 0.3 eV from measured ones on average, and anion vacancies' 0.5 eV."}}, "run_times": {"this_property": ["Our DFT code, r²SCAN single point (12 atoms, 60 k-points): 7 s on 4 vCPUs (AMD EPYC).", "Our DFT code, HSE06 single point with band energies (12 atoms, 45 k-points, bands at 5 k-points): 53 s on 16 vCPUs (AMD EPYC).", "Our DFT code, r²SCAN single point with band energies (12 atoms, 180 k-points, bands at 4 k-points): 8 s on 4 vCPUs (AMD EPYC).", "Our DFT code, r²SCAN DFPT Γ-point phonons, permittivity and Born charges with their ground state (12 atoms, 60 k-points, further k-points of its own for the field's response): 19 s on 16 vCPUs (AMD EPYC).", "pydefect, finite-size charge corrections, 40 runs: 2 to 4 s each on 4 vCPUs, summing to 93 s.", "Its runs, timed or not, include those on the perfect crystal, and the semilocal search for the defect's structures."]}}